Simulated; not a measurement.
{"property": "capture of carriers at a defect's level", "host": "silicon", "formula": "Si", "space_group": "Fd-3m", "defect": "an interstitial Ca", "symbol": "Ca_i", "level": "(+1/0)", "series": ["Capture at the levels of Ca_i in silicon", "Capture at the (+1/0) level of Ca_i in silicon, alone and with a neighbouring defect", "Capture at the (+1/0) level of interstitials in silicon", "Capture at the (+1/0) level of interstitial Ca, in several hosts"], "method": "Every value is calculated by DFT, and not measured, in our plane-wave PAW DFT code. Each is under its method's name: the screened hybrid HSE06; DD-r²SCAN, which is r²SCAN with a share of 1/ε∞ = 0.089 of unscreened exact exchange; the middle-range hybrid HISS; or plain r²SCAN, whose gap is too narrow. The cell has 216 sites, on r²SCAN's lattice, with a shifted 2×2×2 k-mesh and smooth cutoffs centred on 300 eV (HSE06, DD-r²SCAN, HISS and r²SCAN). Each charge's start came from a search of many sites, shapes and spins in r²SCAN and HSE06. HSE06 relaxed those starts. To find two states that a downhill path joins, one charge's structure is then given the other charge and relaxed. Each method relaxed both states at those spins, and followed each along the line through the minima, with closed shells kept unpolarised. Lower electronic states were searched for at both minima's structures, and not at the other points. The points take a looser SCF tolerance than the default, which moved a test's energy by under 0.2 meV. Where the carrier leaves its orbital on the defect, the difference of the two curves is extended as a straight line. Levels have Kumagai and Oba's correction (Phys. Rev. B 89, 195205), and count from that method's own band edges. Cross-sections follow Alkauskas, Yan and Van de Walle (Phys. Rev. B 90, 075202), on each method's anharmonic curves. All take HSE06's electron–phonon coupling with the bands within 26 meV of the edge, uncorrected for the cell's charge, and a point charge's Sommerfeld factor at HSE06's harmonic mean mass. That analysis is by our own code. There is no spin–orbit coupling, dispersion term, vibrational entropy or narrowing of the gap by vibrations.", "lab_check": {"result": "This kind missed most of the marks that were set before it was compared with measurements. Only its levels passed. The figures are HSE06's, mostly for Si, Ge and GaN, and no gate oxide or silicon nitride was checked.", "levels": "Passed in HSE06 and DD-r²SCAN, and missed in the other two. 55 of 57 were found, and missed by 0.13 eV on average (10% of the gap), and by up to 0.67. DD-r²SCAN's missed by 0.13, HISS's by 0.18 and r²SCAN's by 0.28. Differences within a host missed by 0.14 eV, which is 90% of their mean size, though those over 0.2 eV had the right sign in 93% of pairs. The only three in oxides (Ga₂O₃ and ZnO) were all about 0.4 eV too shallow (34 to 71% of their depth). HSE06's gaps of GaN and AlN are 8% too narrow, and the other hybrids' 5 to 16% too wide. Oxides' gaps may be further off.", "relaxation_energies": "Missed. 20 were too large by 0.17 eV on average (53% of the measured mean), as an offset and not a factor, and the other hybrids' were larger still. In GaN about 0.07 eV of that comes from how the measured ones are defined. Changes within a host were good to 28%, and those over 0.1 eV had the right sign in 96% of pairs. Ten phonon energies were 37% too low, largely as they leave out the ions beyond the cell.", "light": "Missed. All 16 energies were too low, by 0.45 eV on average (17%; DD-r²SCAN's missed by 12% and HISS's by 11%) and by up to 1.3 in ZnO, though changes over 0.2 eV within a host all had the right sign. Ten widths in GaN were within 11% on average, but their order was unreliable.", "cross_sections": "Missed badly. 30 of 44 got a value. The 16 that release under three times their relaxation energy were off by a median factor of 10, and by up to 10⁵. The other 14 were off by a median factor of about 6,000, and by up to 10¹⁰ or more, nearly all too low, as were all 7 at attractive centres.", "barriers": "Missed. The cross-sections' own had a value for only 11, which missed by 0.02 eV on average, or as much as their size. Of the 16 classical barriers on the curves, 8 were under 0.1 eV, and the rest were 0.12 to 2.3 eV. So a high barrier or a small cross-section here doesn't show that the real capture is slow."}, "known_error": "A random sample, of 69 levels of 25 defects, was repeated in HSE06 in a cell about twice as large, at one k-point. In gaps over 2 eV the levels moved by 0.3% of the gap on average, the relaxation energies by 1.5% of their mean and the barriers by 5% of theirs. In narrower gaps those were 1.3%, 7% and 27%, the last mostly in a few cases. Cross-sections typically moved under twofold, but at worst by over 10⁵ (in Ge). By the later, fuller set of those repeats, about one in nine distances between the minima, and one in seven Huang–Rhys factors, moved by 10% or more. Searching 26 crossings in all coordinates changed their barriers by about 20% of their mean, and lowered 5 by over 0.1 eV. In a small cell, VASP's HSE06 repeated 172 sums of the two relaxation energies to 0.3% of their mean in the wider gaps, and to 0.5% in the narrower. In one more it ended in another electronic state, and was 55% higher. A barrier that rests on an extended curve is rough. Searching 47 defects again, with three times the random moves, found a state that was over 0.1 eV lower at 5 of their 154 stable charges (3%), all in oxides.", "definitions": "Q is the mass-weighted distance along the straight line from the higher charge's minimum (x = 0) to the lower's (x = 1). A charge's relaxation energy is its energy at the other's structure above its own minimum. Its phonon energy is from the cell's curvature along Q about that minimum, and its Huang–Rhys factor counts the phonons in its relaxation. A barrier on the curves is the least classical energy at which the two states meet, with the carrier at its band's edge. Tunnelling or a crossing off the line can make a real activation energy far lower, and a repulsive centre's field adds to it. Marcus's is (released − λ)²/4λ, for the mean relaxation energy λ, where the two are within twofold. A capture is inverted if it releases more than the final charge's relaxation energy. Light's energies are vertical ones, between the level and that band's edge. They're given where they lie in the gap and both charges keep the carrier on the defect, and don't show that it glows. A width is at half height, for a Gaussian. It takes one vibration along the line for all those in the cell, and so is narrower than they would give wherever soft and stiff ones both take part. A cross-section is for direct capture by many phonons alone, into one final structure, and is the coefficient over √(3kT/m), with the density-of-states mass. It leaves out capture through excited or hydrogen-like states, other vibrations, Auger capture and light, so a real one can be far larger. The carrier is taken to be in its band, though many oxides trap holes by themselves. A host's atom between the sites, with an empty site beside it, has sometimes just swung aside by about 1 Å, with its bonds whole. A small v is a vacancy.", "notes_with_values_in_HSE06_unless_they_name_another_method": ["Some of these results are doubtful; see the notes after them."], "band_gap_eV": {"HSE06": 1.14, "DD-r²SCAN": 1.15, "HISS": 1.42, "r²SCAN": 0.77}, "level_above_valence_band_eV": {"HSE06": 1.1, "DD-r²SCAN": 1.06, "HISS": 1.38, "r²SCAN": 0.75}, "distance_between_the_minima_u½Å": {"HSE06": 0.43, "DD-r²SCAN": 0.47, "HISS": 0.42, "r²SCAN": 0.37}, "longest_move_of_an_atom_Å": {"HSE06": 0.04, "DD-r²SCAN": 0.04, "HISS": 0.03, "r²SCAN": 0.03}, "states": [{"charge": 1, "net_spin_μB": 1, "structure_in_HSE06": "One Ca lies between the sites, with 10 Si at 2.55 to 2.83 Å.", "relaxation_energy_eV": {"HSE06": 0.02, "DD-r²SCAN": 0.02, "HISS": 0.02, "r²SCAN": 0.01}, "phonon_energy_meV": {"HSE06": 29, "DD-r²SCAN": 29, "HISS": 30}, "Huang_Rhys_factor": {"HSE06": 0.61, "DD-r²SCAN": 0.72, "HISS": 0.61}}, {"charge": 0, "net_spin_μB": 2, "structure_in_HSE06": "One Ca lies between the sites, with 10 Si at 2.56 to 2.83 Å.", "relaxation_energy_eV": {"HSE06": 0.01, "DD-r²SCAN": 0.02, "HISS": 0.01, "r²SCAN": 0.01}, "phonon_energy_meV": {"HSE06": 26, "DD-r²SCAN": 26, "HISS": 27}, "Huang_Rhys_factor": {"HSE06": 0.53, "DD-r²SCAN": 0.62, "HISS": 0.53}}], "electron_capture": {"reaction": "Ca_i(+1) + e⁻ → Ca_i(0)", "centre": "attractive", "energy_released_eV": {"HSE06": 0.04, "DD-r²SCAN": 0.09, "HISS": 0.04, "r²SCAN": 0.02}, "barrier_rests_on_an_extended_curve_in": "HSE06, DD-r²SCAN and HISS", "barrier_on_the_curves_eV": {"HSE06": 0.01, "DD-r²SCAN": 0.11, "HISS": 0.01}, "Marcus's_barrier_eV": {"HSE06": 0.01, "DD-r²SCAN": 0.06, "HISS": 0.01, "r²SCAN": 0.0}, "emitted_light_eV": {"DD-r²SCAN": 0.07}, "its_width_at_0_K_eV": {"DD-r²SCAN": 0.04}, "absorbed_light_that_frees_the_carrier_eV": {"HSE06": 0.05, "DD-r²SCAN": 0.11, "HISS": 0.05}, "no_cross_section": "No usable electron–phonon coupling was obtained."}, "hole_capture": {"reaction": "Ca_i(0) + h⁺ → Ca_i(+1)", "centre": "neutral", "energy_released_eV": {"HSE06": 1.1, "DD-r²SCAN": 1.06, "HISS": 1.38, "r²SCAN": 0.75}, "barrier_rests_on_an_extended_curve_in": "HSE06, DD-r²SCAN and HISS", "barrier_on_the_curves_eV": {"HSE06": "over 2.5", "DD-r²SCAN": "over 2.5", "HISS": "over 2.5"}, "Marcus's_barrier_eV": {"HSE06": "over 2.5", "DD-r²SCAN": "over 2.5", "HISS": "over 2.5", "r²SCAN": "over 2.5"}, "emitted_light_eV": {"HSE06": 1.08, "DD-r²SCAN": 1.04, "HISS": 1.36, "r²SCAN": 0.74}, "its_width_at_0_K_eV": {"HSE06": 0.05, "DD-r²SCAN": 0.06, "HISS": 0.06}, "absorbed_light_that_frees_the_carrier_eV": {"HSE06": 1.12, "DD-r²SCAN": 1.08, "HISS": 1.4, "r²SCAN": 0.76}, "doubts_on_the_cross_section": "In HSE06 the capture releases over three times its relaxation energy, where one vibration gives far too little, and other routes usually take over.", "direct_multiphonon_cross_section_at_300_K_cm²": {"HSE06": "under 1e-24", "DD-r²SCAN": "under 1e-24", "HISS": "under 1e-24"}, "in_HSE06": {"coupling_eV_per_u½Å": 0.0004, "coupling_taken_at": "Ca_i(+1)", "Sommerfeld_factor_at_300_K": 1.0}}, "agreement_between_methods": {"the_level_lies": {"in the gap's upper half": "HSE06, DD-r²SCAN, HISS and r²SCAN"}, "the_lower_barrier_on_the_curves_is": {"the electron's": "HSE06, DD-r²SCAN and HISS"}, "the_electron's_capture_is": {"inverted": "HSE06, DD-r²SCAN, HISS and r²SCAN"}, "the_hole's_capture_is": {"inverted": "HSE06, DD-r²SCAN, HISS and r²SCAN"}, "range_of_λ_among_the_hybrids_as_percent_of_its_mean": 15}, "atoms_in_HSE06": {"orbital_that_takes_the_carrier": "By Löwdin's projections at x = 0.5 and one k-point, which can make like atoms differ, it has no more than 5% on any atom, and 27% on the half of the atoms that is furthest from the defect.", "bonds_and_near_distances_that_change_most_Å_from_+1_to_0": ["Si8–Si1 2.511 → 2.488", "Si9–Si1 2.511 → 2.488", "Si6–Si2 2.487 → 2.470", "Si5–Si2 2.487 → 2.470", "Si4–Ca1 2.576 → 2.559", "Si3–Ca1 2.576 → 2.560"], "columns": "atom | place at x = 0, in Å from the defect's middle | move to x = 1, in Å | moments at x = 0 and 1, in μB", "nearest_atoms": ["Ca1 | 0.00 0.00 0.00 | -0.02 0.00 0.00 | 0.07 0.11", "Si1 | 1.47 -1.47 1.47 | -0.01 0.00 0.00 | 0.03 0.04", "Si2 | 1.49 1.49 -1.49 | -0.01 0.01 -0.01 | 0.02 0.04", "Si3 | -1.49 1.49 1.49 | -0.01 -0.01 -0.01 | 0.02 0.04", "Si4 | -1.49 -1.49 -1.49 | -0.01 0.01 0.01 | 0.02 0.04", "Si5 | -0.02 2.82 -0.02 | 0.02 0.00 0.00 | 0.02 0.04", "Si6 | -0.02 0.02 -2.82 | 0.02 0.00 0.00 | 0.02 0.04", "Si7 | -2.82 0.02 -0.02 | -0.03 0.00 0.00 | 0.02 0.05", "Si8 | -0.02 0.02 2.83 | 0.02 -0.01 -0.01 | 0.04 0.05", "Si9 | -0.02 -2.83 -0.02 | 0.02 0.01 0.01 | 0.04 0.05", "Si10 | 2.83 0.02 -0.02 | -0.04 0.00 0.00 | 0.04 0.04"]}, "curves_in_HSE06": {"columns": "x | Q in u½Å | the cell's energy in eV above its own minimum, of Ca_i(+1) | of Ca_i(0). Brackets mark a point that the curve leaves out, as one charge's electrons are changing their state there or before it, and a dash one that wasn't obtained.", "points": ["-11.38 | -4.90 | 2.593 | –", "-8.32 | -3.58 | 1.395 | –", "-5.46 | -2.35 | 0.601 | –", "-2.74 | -1.18 | 0.150 | (0.176)", "0.00 | 0.00 | 0.000 | 0.014", "0.25 | 0.11 | 0.001 | 0.008", "0.50 | 0.22 | 0.005 | 0.003", "0.75 | 0.32 | 0.010 | 0.001", "1.00 | 0.43 | 0.018 | 0.000", "4.15 | 1.78 | (0.196) | 0.180", "6.61 | 2.84 | – | 0.620", "9.24 | 3.98 | – | 1.408", "12.00 | 5.17 | – | 2.607"]}, "host_crystal": {"primitive_cell_Å": ["0.0000 2.7221 -2.7221", "-2.7221 -2.7221 0.0000", "0.0000 2.7221 2.7221"], "supercell_matrix": [[-3, -6, -3], [-3, 0, 3], [-3, 0, -3]], "nearest_image_Å": 16.3, "means_over_directions_in_HSE06": {"optical_permittivity": 11.22, "static_permittivity": 11.2}, "masses_of_one_band_and_valley_in_HSE06": {"electron": {"density_of_states": 0.32, "harmonic_mean": 0.26}, "hole": {"density_of_states": 0.57, "harmonic_mean": 0.22}}}, "notes_on_the_results": {"notes_with_values_in_HSE06_unless_they_name_another_method": ["Ca_i(0) has parallel spins that are shared among several atoms, which a hybrid's single determinant may favour too much.", "In HSE06, DD-r²SCAN and HISS the carrier's orbital reaches across much of the cell, so its values may depend on the cell's size.", "In r²SCAN the two states didn't keep one localised orbital and their own minima along the line, so there are no curves."]}, "run_times": ["HSE06 relaxation and search for lower electronic states in our DFT code, 3 runs (217 atoms): 40 to 50 s each on one H200.", "HSE06 in our DFT code: both charges' relaxations, the points of both curves, and the searches for lower electronic states (217 atoms): 356 s on one H200.", "HSE06 relaxation of the perfect supercell, and band edges in the primitive cell, in our DFT code (216 atoms): 23 s on one H200.", "HSE06 electron–phonon couplings with the band edges in our DFT code (217 atoms): 293 s on one H200.", "DD-r²SCAN in our DFT code: both charges' relaxations, the points of both curves, and the searches for lower electronic states (217 atoms): 469 s on one H200.", "DD-r²SCAN relaxation of the perfect supercell, and band edges in the primitive cell, in our DFT code (216 atoms): 19 s on one H200.", "HISS in our DFT code: both charges' relaxations, the points of both curves, and the searches for lower electronic states (217 atoms): 347 s on one H200.", "HISS relaxation of the perfect supercell, and band edges in the primitive cell, in our DFT code (216 atoms): 29 s on one H100.", "r²SCAN in our DFT code: both charges' relaxations, the points of both curves, and the searches for lower electronic states (217 atoms): 2,050 s on 32 vCPUs (AMD EPYC).", "r²SCAN relaxation of the perfect supercell, and band edges in the primitive cell, in our DFT code (216 atoms): 36 s on 32 vCPUs (AMD EPYC)."]}